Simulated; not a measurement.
{"property": "hyperfine couplings of a paramagnetic defect, as ESR and ENDOR would see them", "host": "silicon", "formula": "Si", "defect": "Au on a site of Si next to an interstitial Cr", "symbol": "Au_Si–Cr_i", "charge": 1, "spin_S": "1", "method": "Every coupling is calculated by DFT, and not measured, in the plane-wave PAW program VASP 6.6.1 (a patched build), with the tensors as in Szász, Hornos, Marsman and Gali (Phys. Rev. B 88, 075202). Each is under its method's name: the screened hybrid HSE06; DD-PBE0, an unscreened hybrid with a share of 1/ε∞ = 0.089 of exact exchange (with ε∞ from HSE06 in our DFT code); the meta-GGA r²SCAN; or the GGA PBEsol. With less exact exchange a trapped carrier tends to spread further. The cell has 216 sites, on r²SCAN's lattice from our DFT code, with the Γ point alone, a cutoff of 400 eV and the PAW files Au, Cr_pv and Si_GW. The starting structure and the spin came from an earlier search over sites, shapes and spins, in r²SCAN and HSE06 in our DFT code. HSE06 relaxed it at that spin, aiming at forces under 0.05 eV/Å. Each method was then made self-consistent at that one structure and spin, from HSE06's orbitals. To show the one k-point's error, which is probably smaller in the hybrids, PBEsol was also run on a 2×2×2 Monkhorst–Pack mesh. The contact term includes VASP's perturbative term for the core's polarisation at Au and Cr, which VASP finds with a GGA's potential in every method. It leaves out the frozen core's polarisation at Si. No quadrupole coupling is given for Au, as the field gradient there depends too much on the PAW file or on spin–orbit coupling. No zero-field splitting is given, since this method can't give one for spins on heavier atoms or on separate anions. The calculation is scalar-relativistic, with no spin–orbit coupling, and so has no g shift and no orbital term. It has no vibrations either. Nuclear spins, moments and abundances are from EasySpin's table, after Stone (IAEA INDC(NDS)-0658 and 0650).", "lab_check": "For transition-metal guests' own nuclei, the method missed its check against 28 measured couplings: HSE06's median error in a coupling's size was 39%, with 8 within 30%. DD-PBE0's was 39%, r²SCAN's 51% and PBEsol's 48%. Even the 16 d³ and d⁵ ions of V to Fe, which have little orbital moment, were all too small in size in HSE06, by 30 to 57%. The 5 d⁷ and d⁸ ions of Co, Ni and Cu, whose orbital term is left out, were all too large, by 15 to 216%. For nuclei other than transition-metal guests' own, the method passed its check against 73 measured couplings of 45 centres: HSE06's median error in a coupling's size was 7%, with 65 within 30%. DD-PBE0's was 7%, r²SCAN's 10% and PBEsol's 19%. HSE06's median error in 16 measured quadrupole couplings' sizes was 8%, and 58 of 71 centres had the point group of their source's model. Signs weren't checked, and many of the measured values were read from abstracts or from others' tables. Another 8 measured centres have no finished calculation.", "known_error": "In tests in HSE06 on a few centres, the largest coupling of the atom with the most spin changed by up to 7% in a cell twice as large (5 centres, in SiC, AlN, Si₃N₄ and HfO₂), by up to 3% with a higher cutoff and finer grids (9 centres), and by under 1% when relaxed further (10). In the first two of those tests, weaker couplings changed by up to 11% and 6%. All of those were at the Γ point. For five more centres in smaller cells of InGaZnO₄, In₂O₃ and ZnO, three of them at a mean-value point, the higher cutoff and finer grids changed none by over 4%. In narrower gaps the spin reaches further, and the errors are larger: for Se⁺ in Si, in PBEsol, 512 sites on a mesh changed the nearest Si's coupling by about 20%, and a weaker one by over a factor of two. Each PAW file was tested on a few small radicals or free ions, against all-electron X2C in PySCF in the same functional, with the coupling's operator by our own code. Each isotope below has VASP's error in a for the worst test with s-like spin, and for the worst with pure p or d spin, whose a comes from polarisation alone, where there was such a test. Those errors are percentages of the all-electron HSE06 value, and a positive one lies on the side away from zero. With p or d spin, much of r²SCAN's and PBEsol's difference from HSE06 in a is this error in the core's treatment, so b and the atoms' spins compare the functionals more fairly. The field gradients weren't tested in that way. Quadrupole couplings of B, Zn, Ga, Ge and In may be somewhat off. Searching 61 defects again, with three times the random moves, found a lower state at 7 of their 183 stable charges (4%).", "definitions": "Couplings are for H = S·A·I, with the state's whole spin S, and include the sign of the isotope's magnetic moment. The isotropic part a is the contact term. The axial part b is half of the dipolar principal value of largest size, so an axial tensor has a + 2b along its axis and a − b across it. At g = 2, 28.0 MHz splits a line by 1 mT. Vzz is the electric field gradient's principal value of largest size, and η is |Vxx − Vyy|/|Vzz|. In the methods other than HSE06, b and Vzz are from the principal values whose axes lie nearest to HSE06's. An atom's spin is the net spin, in electrons, of all the space that is nearer to it than to any other atom, so a vacancy's is shared among its neighbours. The parts by angular momentum are those within its PAW sphere, which misses much of a diffuse orbital and can take in some of a neighbour's. Places are in Å from the defect's middle. They and the axes are in the Cartesian frame of the primitive cell below. A small v is a vacancy.", "notes": ["Another state, with S = 2, was relaxed too, and in HSE06 lies 0.12 eV above this one.", "In HSE06 the opposed spins add to -1.82, with up to -0.33 on one atom. If that is a further unpaired electron, and not just polarisation, one determinant isn't a pure spin state, and these couplings lack the projection on to one, which can change them by a third or more.", "Spin lies in the d shell of Au and Cr. Except in high-spin d⁵ and octahedral d³, the missing orbital term can change its couplings by up to a factor of three, or even their sign."], "structure_in_HSE06": {"in_words": "One Au lies on a 4-fold site of Si, with 4 Si at 2.36 to 2.49 Å and 1 Cr at 2.59 Å. One Cr lies between the sites, with 9 Si at 2.49 to 2.77 Å and 1 Au at 2.59 Å. Those two atoms are 2.59 Å apart.", "atoms_as_element_x_y_z_spin": ["Au 0.74 -0.76 -0.74 -0.33", "Cr -0.74 0.76 0.74 3.71", "Si 2.11 -2.11 -2.11 -0.20", "Si 0.67 2.19 2.20 0.03", "Si -2.20 2.19 -0.67 0.03", "Si 1.98 0.78 0.78 -0.20", "Si -0.79 -1.98 0.79 -0.20", "Si -0.78 0.78 -1.98 -0.20", "Si -2.20 -0.66 2.20 0.03", "Si -0.76 3.51 0.76 0.04", "Si -0.76 0.75 3.51 0.04", "Si -3.51 0.75 0.76 0.04"]}, "spin_on_all_atoms_by_element": {"HSE06": {"Au": -0.33, "Cr": 3.71, "Si": -1.38}, "DD-PBE0": {"Au": -0.26, "Cr": 3.25, "Si": -0.99}, "r²SCAN": {"Au": -0.27, "Cr": 3.37, "Si": -1.1}, "PBEsol": {"Au": -0.15, "Cr": 2.53, "Si": -0.38}, "PBEsol on the mesh": {"Au": -0.18, "Cr": 2.65, "Si": -0.48}}, "isotopes": {"⁵³Cr": {"I": "3/2", "γ/2π_MHz/T": -2.411, "Q_barn": -0.15, "natural_abundance_percent": 9.501, "tests_on_radicals": {"with pure d spin": {"all_electron_a_in_HSE06_MHz": 62.9, "VASP's_error_percent": {"HSE06": 1, "r²SCAN": 27, "PBEsol": 7}}}}, "¹⁹⁷Au": {"I": "3/2", "γ/2π_MHz/T": 0.741, "Q_barn": 0.547, "natural_abundance_percent": 100.0, "tests_on_radicals": {"with pure d spin": {"all_electron_a_in_HSE06_MHz": -179, "VASP's_error_percent": {"HSE06": -9, "PBEsol": 14}}, "with s-like spin": {"all_electron_a_in_HSE06_MHz": 2786, "VASP's_error_percent": {"HSE06": 5, "r²SCAN": 8, "PBEsol": 12}}, "VASP's_error_in_b_in_HSE06_percent": 25}}, "²⁹Si": {"I": "1/2", "γ/2π_MHz/T": -8.465, "natural_abundance_percent": 4.6832, "tests_on_radicals": {"with s-like spin": {"all_electron_a_in_HSE06_MHz": -416, "VASP's_error_percent": {"HSE06": 1, "r²SCAN": -5, "PBEsol": 2}}, "with pure p spin": {"all_electron_a_in_HSE06_MHz": -145, "VASP's_error_percent": {"HSE06": 3, "r²SCAN": -15, "PBEsol": 8}}, "VASP's_error_in_b_in_HSE06_percent": -1}}}, "about_the_shells": "No symmetry was imposed on the runs. The approximate point group has those of the crystal's operations that keep the nearby atoms within 0.07 Å (0.2 Å in a flexible network, if its bonds match), and the main spins and their couplings within 15%, in HSE06 or on a mesh if one was run. Spins and tensors are averaged over it, since the supercell and its k-point often have less symmetry than the defect. Where they split like nuclei by more than that, the group found is too low. A shell is the nuclei of one element that lie about as far from the defect's middle and whose principal values match within about 5% of the largest, by symmetry or by chance. Its values are their mean, and its place, neighbours and axis are those of one of them. Only the defect's own atoms, those with the most spin and the most strongly coupled are given, and none that lies nearly as close to the defect's image in the next cell. The values are for one frozen structure, whose spin can be gathered on fewer atoms than ESR finds. A real centre that hops or tunnels between like distortions shows their average, and one on another of the host's sites may differ.", "approximate_point_group": "C3v", "shells": [{"nucleus": "⁵³Cr", "count": 1, "role": "the defect's own and the one with the most spin in HSE06", "place_Å": "-0.74 0.76 0.74", "neighbours": "9 Si at 2.49 to 2.77 Å and 1 Au at 2.59 Å", "spin_on_each_atom": {"HSE06": 3.714, "DD-PBE0": 3.247, "r²SCAN": 3.373, "PBEsol": 2.534, "PBEsol on the mesh": 2.655}, "spin_in_its_sphere_in_HSE06": {"s": 0.029, "p": 0.03, "d": 3.505}, "isotropic_a_MHz": {"HSE06": 44.5, "DD-PBE0": 36.2, "r²SCAN": 18.7, "PBEsol": 27.4, "PBEsol on the mesh": 31.2}, "core's_part_of_a_in_HSE06_MHz": 101, "axial_b_MHz": {"HSE06": 2.65, "DD-PBE0": 3.54, "r²SCAN": 2.86, "PBEsol": 4.99, "PBEsol on the mesh": 5.41}, "principal_values_in_HSE06_MHz": [49.8, 41.9, 41.9], "axis_of_b_in_HSE06": "0.58 -0.58 -0.58", "quadrupole_coupling_eQVzz/h_MHz": {"PBEsol": 3.44, "PBEsol on the mesh": 1.01}}, {"nucleus": "¹⁹⁷Au", "count": 1, "role": "the defect's own", "caution": "Some of these results are doubtful; see the notes after them.", "place_Å": "0.74 -0.76 -0.74", "from_the_nearest_atom_with_the_most_spin_Å": 2.59, "neighbours": "4 Si at 2.36 to 2.49 Å and 1 Cr at 2.59 Å", "spin_on_each_atom": {"HSE06": -0.333, "DD-PBE0": -0.258, "r²SCAN": -0.273, "PBEsol": -0.155, "PBEsol on the mesh": -0.177}, "spin_in_its_sphere_in_HSE06": {"s": -0.007, "p": -0.172, "d": -0.046}, "isotropic_a_MHz": {"HSE06": -9.76, "DD-PBE0": -12.4, "r²SCAN": -5.79, "PBEsol": -10.8, "PBEsol on the mesh": -18.7}, "core's_part_of_a_in_HSE06_MHz": 1.3, "axial_b_MHz": {"HSE06": 0.06, "DD-PBE0": -0.09, "r²SCAN": 0.18, "PBEsol": -0.35, "PBEsol on the mesh": -0.55}, "principal_values_in_HSE06_MHz": [-9.82, -9.82, -9.65], "axis_of_b_in_HSE06": "0.58 -0.58 -0.58", "notes_on_the_results": {"caution": ["Between the one k-point and the mesh, PBEsol differs by over a third in this shell's largest hyperfine coupling, so every method is rough there."]}}, {"nucleus": "²⁹Si", "count": 3, "place_Å": "1.98 0.78 0.78", "from_the_nearest_atom_with_the_most_spin_Å": 2.72, "neighbours": "3 Si at 2.35 to 2.40 Å, 1 Au at 2.49 Å and 1 Cr at 2.72 Å", "spin_on_each_atom": {"HSE06": -0.199, "DD-PBE0": -0.143, "r²SCAN": -0.156, "PBEsol": -0.071, "PBEsol on the mesh": -0.085}, "spin_in_its_sphere_in_HSE06": {"s": -0.015, "p": -0.082, "d": -0.002}, "isotropic_a_MHz": {"HSE06": 58.6, "DD-PBE0": 44.7, "r²SCAN": 53.0, "PBEsol": 29.7, "PBEsol on the mesh": 33.6}, "axial_b_MHz": {"HSE06": 12.6, "DD-PBE0": 9.59, "r²SCAN": 10.4, "PBEsol": 5.84, "PBEsol on the mesh": 6.17}, "principal_values_in_HSE06_MHz": [83.9, 47.0, 44.9], "axis_of_b_in_HSE06": "0.68 0.52 0.52"}, {"nucleus": "²⁹Si", "count": 1, "place_Å": "2.11 -2.11 -2.11", "from_the_nearest_atom_with_the_most_spin_Å": 4.95, "neighbours": "3 Si at 2.33 Å and 1 Au at 2.36 Å", "spin_on_each_atom": {"HSE06": -0.202, "DD-PBE0": -0.158, "r²SCAN": -0.161, "PBEsol": -0.101, "PBEsol on the mesh": -0.115}, "spin_in_its_sphere_in_HSE06": {"s": -0.004, "p": -0.076, "d": -0.006}, "isotropic_a_MHz": {"HSE06": 11.3, "DD-PBE0": 7.88, "r²SCAN": 12.2, "PBEsol": 6.57, "PBEsol on the mesh": 8.69}, "axial_b_MHz": {"HSE06": 11.6, "DD-PBE0": 8.81, "r²SCAN": 8.98, "PBEsol": 5.27, "PBEsol on the mesh": 6.26}, "principal_values_in_HSE06_MHz": [34.5, -0.38, -0.38], "axis_of_b_in_HSE06": "0.58 -0.58 -0.58"}, {"nucleus": "²⁹Si", "count": 3, "place_Å": "-2.20 -0.66 2.20", "from_the_nearest_atom_with_the_most_spin_Å": 2.5, "neighbours": "4 Si at 2.34 to 2.41 Å and 1 Cr at 2.50 Å", "spin_on_each_atom": {"HSE06": 0.03, "DD-PBE0": 0.042, "r²SCAN": 0.041, "PBEsol": 0.059, "PBEsol on the mesh": 0.048}, "spin_in_its_sphere_in_HSE06": {"s": -0.005, "p": -0.005, "d": 0.005}, "isotropic_a_MHz": {"HSE06": 20.9, "DD-PBE0": 19.3, "r²SCAN": 22.3, "PBEsol": 14.9, "PBEsol on the mesh": 16.8}, "axial_b_MHz": {"HSE06": 2.58, "DD-PBE0": 2.4, "r²SCAN": 2.45, "PBEsol": 1.99, "PBEsol on the mesh": 1.94}, "principal_values_in_HSE06_MHz": [26.1, 20.4, 16.3]}, {"nucleus": "²⁹Si", "count": 3, "place_Å": "4.73 -4.73 -1.98", "from_the_nearest_atom_with_the_most_spin_Å": 8.21, "neighbours": "4 Si at 2.35 to 2.36 Å", "spin_on_each_atom": {"HSE06": -0.032, "DD-PBE0": -0.028, "r²SCAN": -0.029, "PBEsol": -0.02, "PBEsol on the mesh": -0.021}, "spin_in_its_sphere_in_HSE06": {"s": -0.002, "p": -0.014, "d": -0.001}, "isotropic_a_MHz": {"HSE06": 6.83, "DD-PBE0": 5.49, "r²SCAN": 7.6, "PBEsol": 4.37, "PBEsol on the mesh": 5.68}, "axial_b_MHz": {"HSE06": 2.33, "DD-PBE0": 1.97, "r²SCAN": 2.07, "PBEsol": 1.33, "PBEsol on the mesh": 1.43}, "principal_values_in_HSE06_MHz": [11.5, 4.61, 4.4], "axis_of_b_in_HSE06": "0.61 -0.61 -0.49"}, {"nucleus": "²⁹Si", "count": 6, "place_Å": "-3.47 -4.70 0.75", "from_the_nearest_atom_with_the_most_spin_Å": 6.1, "neighbours": "4 Si at 2.36 Å", "spin_on_each_atom": {"HSE06": -0.026, "DD-PBE0": -0.022, "r²SCAN": -0.024, "PBEsol": -0.016, "PBEsol on the mesh": -0.017}, "spin_in_its_sphere_in_HSE06": {"s": -0.002, "p": -0.011, "d": -0.001}, "isotropic_a_MHz": {"HSE06": 7.98, "DD-PBE0": 6.47, "r²SCAN": 8.54, "PBEsol": 4.67, "PBEsol on the mesh": 6.28}, "axial_b_MHz": {"HSE06": 1.74, "DD-PBE0": 1.47, "r²SCAN": 1.59, "PBEsol": 1.04, "PBEsol on the mesh": 0.97}, "principal_values_in_HSE06_MHz": [11.5, 6.4, 6.09], "axis_of_b_in_HSE06": "0.61 0.59 -0.53"}, {"nucleus": "²⁹Si", "count": 3, "place_Å": "2.03 3.54 3.54", "from_the_nearest_atom_with_the_most_spin_Å": 4.82, "neighbours": "4 Si at 2.34 to 2.35 Å", "spin_on_each_atom": {"HSE06": -0.016, "DD-PBE0": -0.004, "r²SCAN": -0.009, "PBEsol": 0.01, "PBEsol on the mesh": 0.008}, "spin_in_its_sphere_in_HSE06": {"s": 0.001, "p": -0.011}, "isotropic_a_MHz": {"HSE06": -6.71, "DD-PBE0": -9.7, "r²SCAN": -8.85, "PBEsol": -11.2, "PBEsol on the mesh": -9.98}, "axial_b_MHz": {"HSE06": 1.33, "DD-PBE0": 0.7, "r²SCAN": 0.88, "PBEsol": -0.76, "PBEsol on the mesh": -0.45}, "principal_values_in_HSE06_MHz": [-8.11, -7.98, -4.05], "axis_of_b_in_HSE06": "0.33 0.67 0.67"}], "agreement_between_methods": {"about": "Each is against HSE06. The overlap is 1 − Σ|s − s′|/Σ(|s| + |s′|) over all atoms, and is 1 where their spins are the same. The counts and the mean are over the shells above that have a principal value of 5 MHz or more in HSE06, and the mean is of the changes' sizes, in the principal value whose axis lies nearest to that of HSE06's largest.", "DD-PBE0": {"overlap_of_the_atoms'_spins": 0.91, "shells_with_the_same_sign_of_a": "8 of 8", "same_strongest_shell": true, "mean_change_in_the_largest_principal_value_percent": 20}, "r²SCAN": {"overlap_of_the_atoms'_spins": 0.93, "shells_with_the_same_sign_of_a": "8 of 8", "same_strongest_shell": true, "mean_change_in_the_largest_principal_value_percent": 18}, "PBEsol": {"overlap_of_the_atoms'_spins": 0.76, "shells_with_the_same_sign_of_a": "8 of 8", "same_strongest_shell": true, "mean_change_in_the_largest_principal_value_percent": 33}}, "host_crystal": {"space_group": "Fd-3m", "primitive_cell_Å": ["0.0000 2.7221 -2.7221", "-2.7221 -2.7221 0.0000", "0.0000 2.7221 2.7221"], "supercell_matrix": [[-3, -6, -3], [-3, 0, 3], [-3, 0, -3]], "nearest_image_Å": 16.3}, "run_times": ["a rough start in PBEsol or PBEsol+U, an HSE06 relaxation, and the couplings in HSE06 and then in the three other methods, and in PBEsol on a mesh, in VASP (217 atoms): 8,938 s on 32 vCPUs (Intel Xeon).", "a rough start in PBEsol or PBEsol+U and an HSE06 relaxation of the other state, in VASP (217 atoms): 3,497 s on 32 vCPUs (AMD EPYC)."]}